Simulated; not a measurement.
{"series": "A molecule parts over two of the surface's atoms (the etchant: HX; the proton's relay: none; the surface: bare amorphous InGaZnO₄; the earlier steps: 2 × HX on one Ga; the atoms to which its halves are drawn: Ga and O)", "what_changes": "the halogen X", "about": "These values are gathered from the members' own records, and the series may have further members that aren't given here. A pair of members is compared in the methods that have both. The methods disagree on it if two put it in opposite orders, each by more than any stated margin, and it's otherwise too close to tell if one is within that margin. Signs are counted likewise. A percentage is null where the mean size is within the margin. Agreement between methods doesn't show that they're right.", "quantities": [{"quantity": "the adsorption energy, in eV", "methods_and_checks": ["Plane-wave PAW DFT on slabs in the DFT code, with no zero-point terms. A learned potential proposed the structures, r²SCAN+rVV10 converged them, and any other method is a single point on those. This sort of step hasn't been checked against measurements. Where 17 saddles from the same search were set against experiments, mostly for small molecules on silicon and metals, r²SCAN+rVV10's energy from the gas was off by 0.38 eV on average (70% of their mean size), and too low in 16. RPBE has no dispersion term, so can put a state that dispersion binds, as it does a large adsorbed molecule, far too high. The methods' agreement is therefore also counted without it."], "members": [{"member": "F", "note": "Its own record lists a doubt. Its path also pulls a cation from its site. It's at Ga84, which its earlier steps chose, so other members may be at other sites of the glass.", "HSE06-D3(BJ)": -0.52, "rev-vdW-DF2": -0.51, "RPBE": -0.29, "ωB97M-V": -0.49}, {"member": "Cl", "note": "Its own record lists a doubt. It's at Ga83, which its earlier steps chose, so other members may be at other sites of the glass.", "HSE06-D3(BJ)": -0.82, "rev-vdW-DF2": -0.73, "RPBE": -0.32, "ωB97M-V": -0.72}]}]}